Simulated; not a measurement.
{"material": "amorphous SiO₂/largely crystalline HfO₂ with an oxide layer of Ce", "family": "dipole layers between amorphous silica and largely crystalline hafnia", "design": {"dopant": "Ce", "codopant": null, "share": 50}, "added_cations_1e14_per_cm2": {"Ce": 7.26}, "method": "Learned potentials made this structure. NEP89 quenched the two films, and PET-MAD relaxed them, and then, with every mass set to 25 u, melted the middle of the stack at 5000 K, held it at 3200 K for 4.5 ps, cooled it to 1400 K in 9 ps and then to 100 K, and relaxed it. r²SCAN at 500 eV (PAW, Γ point, dipole correction) then relaxed it for up to 12 steps, towards 0.12 eV/Å. Atoms tagged 0 stayed where the potentials put them, and those tagged 2 moved as one body. The undoped stacks' and crystalline oxides' values were calculated beforehand in the DFT code, with the same PAW files. A threshold shift is the vacuum step of a blank, which is the same stack with a layer of HfO₂, less this stack's.", "check_against_measurements": "This method missed its check: for six elements, differences between mean shifts were 0.32 V off, where 0.25 was allowed and predicting no change gives 0.44. That supports a large change's direction, and not its size. The other quantities are unchecked. No measured shift was compared for Ce.", "limits": "There is no silicon channel, gate metal or fixed charge, and the layer was put at the interface by hand. The potentials have no explicit long-range electrostatics. PET-MAD's energies favour large dipoles more than r²SCAN's do, so it probably exaggerates differences between layers. The slab's free faces can set its gap. The melt's height is fixed by an assumed volume for each oxide, which the added thickness mostly repeats.", "note": "This is one small glass. Its step scatters from glass to glass by 0.6 to 1.2 V, depending on the layer, so only the mean of many is a prediction. A state's shares are as the DFT code divides it among the atoms, and another division would give other shares.", "zero_of_the_shifts": "The blank only adds HfO₂ to HfO₂, which should shift nothing, yet its vacuum step lies 0.26 ± 0.05 V from that of the stack with no layer, for an unknown cause. So the zero of these shifts is unsure by about that much, and those from the blank were mostly more negative than the measured ones.", "threshold_shift_of_all_cells_V": {"mean": -0.481, "standard_error": 0.057, "cells": 124, "mean_from_the_stack_with_no_layer": -0.22}, "r2SCAN": {"vacuum_step_hafnia_less_silica_eV": -1.644, "slab_gap_eV": 1.74, "highest_filled_state_shares": {"O": 0.9, "Si": 0.0, "Hf": 0.03, "Ce": 0.06}, "lowest_empty_state_shares": {"O": 0.04, "Si": 0.0, "Hf": 0.0, "Ce": 0.96}, "threshold_shift_V": -0.185, "largest_force_left_eV_per_angstrom": 0.078, "dopants": {"Ce": {"effective_coordination_number": 4.96, "oxygen_bond_angstrom": 2.219, "share_of_its_oxygens_on_Si": 0.4, "share_of_its_oxygens_on_Hf": 0.6}}, "Si_O_Si_bridges": 41, "oxygens_on_one_Si": 14, "O_O_bonds": 0}, "structure_from_the_learned_potentials": {"cell_angstrom": [10.5, 10.5, 29.0], "elements": "O O Si O O Si O O O O Si Si O Si O O Si Si Si O Si O O O Si Si O O O O Si Si O O O O Si O O O O O Si O Si Si O Si O O O O Si O O O O O O O O Si O Si Si Si O O Si O O O O O Hf O O O O O O Hf Hf Hf Hf O Hf Hf O O O O O O O Hf O Hf O O O O O O Hf O Hf Hf O O Hf O Hf O O O O O Hf Hf Hf O O Hf O O O Hf O O O Hf Hf O O Hf O O O O Hf Hf O O Ce O O Ce O O O O O Ce O O O O O Ce Ce Ce O Ce Ce O O O", "tags": "100111001101111001110010100101000110100000010100001100010110011111110101211221212111122111112222212112211222112221221111111122221112212212112222111111111111111111111111", "positions_angstrom": [[1.427, 0.806, 12.008], [4.109, 6.675, 7.179], [1.584, 4.051, 7.703], [8.71, 0.051, 12.034], [7.292, 5.611, 10.874], [0.707, 3.896, 10.555], [2.352, 7.379, 5.426], [8.678, 5.124, 7.32], [5.144, 0.99, 10.068], [8.189, 3.714, 9.237], [1.629, 8.667, 6.147], [6.599, 7.001, 14.88], [10.021, 4.932, 10.825], [1.898, 8.949, 9.313], [3.984, 2.455, 11.972], [1.655, 8.47, 7.773], [7.398, 9.168, 8.236], [1.592, 5.122, 13.087], [8.046, 9.316, 11.226], [2.612, 1.524, 9.684], [3.836, 0.393, 6.004], [2.869, 3.189, 7.235], [7.677, 6.003, 18.123], [0.127, 3.354, 7.538], [5.412, 8.625, 12.672], [7.943, 5.652, 5.956], [7.91, 9.407, 5.136], [9.054, 8.105, 11.705], [6.96, 10.434, 7.315], [1.863, 7.813, 10.475], [5.672, 6.67, 7.599], [6.789, 10.482, 5.695], [5.194, 10.15, 5.454], [3.402, 9.547, 9.461], [2.608, 6.226, 12.494], [5.534, 3.272, 6.361], [2.447, 7.772, 12.017], [0.074, 8.82, 5.659], [6.182, 8.06, 8.295], [6.534, 6.389, 6.268], [7.602, 4.289, 5.083], [2.514, 9.981, 5.752], [3.943, 3.288, 6.005], [6.454, 8.248, 15.921], [9.007, 8.393, 5.861], [6.006, 0.941, 13.85], [3.984, 0.674, 7.61], [2.973, 6.073, 6.173], [8.116, 2.613, 6.986], [3.692, 1.853, 5.25], [0.236, 2.344, 10.273], [1.664, 4.335, 9.313], [9.042, 3.619, 7.834], [3.614, 4.779, 5.351], [7.008, 1.477, 5.05], [5.822, 7.28, 13.487], [8.846, 6.849, 5.309], [3.923, 8.448, 12.092], [7.144, 0.998, 15.034], [8.65, 8.45, 7.46], [5.913, 5.393, 8.567], [3.841, 0.581, 9.2], [0.823, 10.148, 9.696], [1.235, 1.066, 10.419], [5.381, 2.157, 11.202], [6.847, 4.576, 9.71], [6.058, 5.71, 15.664], [5.9, 3.456, 10.416], [7.038, 2.917, 5.82], [7.974, 9.636, 9.644], [1.665, 5.462, 6.924], [1.138, 0.877, 14.597], [0.336, 5.929, 23.943], [0.949, 0.916, 18.269], [3.094, 3.966, 19.765], [7.977, 7.671, 21.935], [5.256, 0.675, 22.13], [4.725, 1.679, 14.524], [8.021, 2.419, 23.889], [3.855, 9.536, 20.313], [0.331, 2.43, 23.948], [7.803, 0.8, 19.784], [1.979, 0.414, 16.387], [10.322, 9.566, 18.469], [4.976, 9.358, 18.65], [0.329, 9.432, 23.95], [6.729, 4.17, 23.516], [7.806, 7.693, 19.615], [0.144, 5.743, 13.351], [6.773, 2.357, 19.441], [3.56, 5.9, 20.244], [6.623, 9.682, 19.839], [7.977, 4.168, 21.931], [8.021, 9.416, 23.895], [5.256, 4.175, 22.126], [1.479, 7.681, 23.521], [0.006, 0.677, 22.132], [2.524, 0.737, 19.845], [2.727, 7.686, 21.934], [4.031, 2.269, 20.297], [3.533, 0.47, 18.059], [7.977, 0.667, 21.936], [5.256, 7.678, 22.128], [9.284, 2.39, 20.232], [7.708, 9.717, 16.368], [0.004, 7.68, 22.134], [4.141, 2.426, 22.416], [6.727, 7.671, 23.519], [3.24, 6.038, 16.415], [8.985, 3.862, 18.058], [1.477, 0.68, 23.524], [8.026, 5.915, 23.89], [9.392, 2.424, 22.418], [9.141, 9.331, 20.202], [5.58, 2.423, 23.943], [2.772, 9.432, 23.894], [3.401, 8.01, 18.108], [8.816, 4.228, 15.114], [7.714, 4.241, 19.645], [2.086, 7.729, 16.568], [2.113, 4.308, 16.488], [0.398, 2.988, 16.65], [1.537, 3.864, 11.996], [0.184, 2.86, 18.702], [2.728, 4.178, 21.93], [2.777, 5.93, 23.885], [2.774, 2.433, 23.892], [9.394, 5.924, 22.417], [3.831, 3.883, 17.812], [8.764, 0.552, 17.888], [1.446, 4.502, 18.554], [9.39, 9.427, 22.421], [6.726, 0.67, 23.521], [0.64, 9.386, 16.621], [5.584, 5.924, 23.94], [4.144, 5.927, 22.412], [6.042, 0.031, 17.349], [0.006, 4.175, 22.132], [1.589, 2.545, 20.121], [5.889, 7.569, 18.912], [1.482, 4.178, 23.519], [4.14, 9.427, 22.419], [5.579, 9.423, 23.947], [2.727, 0.684, 21.937], [2.658, 2.129, 13.531], [5.842, 4.812, 19.455], [6.509, 8.875, 11.526], [5.304, 5.798, 17.664], [2.994, 9.33, 15.785], [0.726, 6.034, 16.15], [1.415, 8.496, 13.027], [9.058, 9.683, 14.937], [6.37, 1.629, 12.407], [8.827, 6.018, 12.278], [0.713, 7.588, 18.309], [2.85, 2.323, 16.042], [8.187, 6.778, 14.566], [8.842, 5.987, 20.325], [1.272, 9.581, 19.956], [8.67, 2.576, 16.072], [10.352, 9.914, 13.287], [5.044, 2.016, 16.899], [2.182, 4.29, 14.361], [2.133, 7.555, 19.87], [9.176, 5.995, 16.55], [6.615, 3.22, 16.756], [5.532, 9.905, 13.649], [8.62, 8.42, 17.778]]}, "structure_after_r2SCAN": {"cell_angstrom": [10.5, 10.5, 29.0], "elements": "O O Si O O Si O O O O Si Si O Si O O Si Si Si O Si O O O Si Si O O O O Si Si O O O O Si O O O O O Si O Si Si O Si O O O O Si O O O O O O O O Si O Si Si Si O O Si O O O O O Hf O O O O O O Hf Hf Hf Hf O Hf Hf O O O O O O O Hf O Hf O O O O O O Hf O Hf Hf O O Hf O Hf O O O O O Hf Hf Hf O O Hf O O O Hf O O O Hf Hf O O Hf O O O O Hf Hf O O Ce O O Ce O O O O O Ce O O O O O Ce Ce Ce O Ce Ce O O O", "tags": "100111001101111001110010100101000110100000010100001100010110011111110101211221212111122111112222212112211222112221221111111122221112212212112222111111111111111111111111", "positions_angstrom": [[1.362, 0.796, 11.94], [4.109, 6.675, 7.179], [1.584, 4.051, 7.703], [8.612, 0.084, 12.035], [7.252, 5.597, 10.87], [0.667, 3.879, 10.498], [2.352, 7.379, 5.426], [8.678, 5.124, 7.32], [5.096, 0.975, 10.065], [8.171, 3.708, 9.232], [1.629, 8.667, 6.147], [6.488, 7.048, 14.765], [10.001, 4.936, 10.756], [1.844, 8.947, 9.304], [3.922, 2.45, 11.908], [1.655, 8.47, 7.773], [7.398, 9.168, 8.236], [1.56, 5.087, 13.002], [7.984, 9.347, 11.205], [2.555, 1.524, 9.632], [3.836, 0.393, 6.004], [2.869, 3.189, 7.235], [7.537, 5.949, 17.954], [0.127, 3.354, 7.538], [5.308, 8.664, 12.565], [7.943, 5.652, 5.956], [7.91, 9.407, 5.136], [9.005, 8.156, 11.692], [6.96, 10.434, 7.315], [1.762, 7.791, 10.443], [5.672, 6.67, 7.599], [6.789, 10.482, 5.695], [5.194, 10.15, 5.454], [3.339, 9.554, 9.479], [2.594, 6.178, 12.413], [5.534, 3.272, 6.361], [2.384, 7.732, 11.963], [0.074, 8.82, 5.659], [6.182, 8.06, 8.295], [6.534, 6.389, 6.268], [7.602, 4.289, 5.083], [2.514, 9.981, 5.752], [3.943, 3.288, 6.005], [6.303, 8.28, 15.815], [9.007, 8.393, 5.861], [5.898, 0.976, 13.786], [3.984, 0.674, 7.61], [2.973, 6.073, 6.173], [8.116, 2.613, 6.986], [3.692, 1.853, 5.25], [0.171, 2.338, 10.204], [1.673, 4.328, 9.309], [9.042, 3.619, 7.834], [3.614, 4.779, 5.351], [7.008, 1.477, 5.05], [5.687, 7.334, 13.398], [8.846, 6.849, 5.309], [3.832, 8.462, 11.974], [7.06, 0.967, 14.944], [8.65, 8.45, 7.46], [5.913, 5.393, 8.567], [3.796, 0.574, 9.189], [0.754, 10.141, 9.655], [1.175, 1.063, 10.35], [5.331, 2.174, 11.156], [6.829, 4.568, 9.689], [5.938, 5.731, 15.491], [5.857, 3.456, 10.364], [7.038, 2.917, 5.82], [7.976, 9.666, 9.629], [1.665, 5.462, 6.924], [1.058, 0.804, 14.482], [0.119, 5.826, 23.766], [0.795, 0.811, 18.102], [2.858, 3.867, 19.621], [7.759, 7.568, 21.757], [5.039, 0.572, 21.952], [4.651, 1.727, 14.499], [7.804, 2.316, 23.712], [3.677, 9.435, 20.131], [0.114, 2.327, 23.771], [7.613, 0.7, 19.594], [1.866, 0.318, 16.264], [10.174, 9.466, 18.305], [4.828, 9.276, 18.484], [0.112, 9.329, 23.773], [6.512, 4.067, 23.339], [7.617, 7.621, 19.469], [0.132, 5.736, 13.292], [6.583, 2.242, 19.149], [3.364, 5.786, 20.07], [6.445, 9.572, 19.71], [7.76, 4.065, 21.754], [7.804, 9.313, 23.718], [5.039, 4.072, 21.949], [1.261, 7.578, 23.344], [-0.211, 0.574, 21.955], [2.334, 0.636, 19.683], [2.509, 7.584, 21.757], [3.827, 2.173, 20.096], [3.386, 0.376, 17.908], [7.759, 0.564, 21.759], [5.039, 7.575, 21.951], [9.055, 2.298, 20.058], [7.586, 9.73, 16.235], [-0.213, 7.577, 21.957], [3.924, 2.323, 22.238], [6.51, 7.568, 23.342], [3.098, 5.943, 16.286], [8.822, 3.79, 17.9], [1.259, 0.577, 23.347], [7.809, 5.812, 23.712], [9.175, 2.322, 22.241], [8.965, 9.248, 20.025], [5.363, 2.32, 23.766], [2.555, 9.329, 23.717], [3.248, 7.943, 17.93], [8.681, 4.35, 14.989], [7.554, 4.144, 19.498], [1.971, 7.647, 16.376], [1.959, 4.218, 16.373], [0.202, 2.89, 16.47], [1.479, 3.815, 11.941], [-0.017, 2.727, 18.525], [2.51, 4.075, 21.753], [2.56, 5.827, 23.707], [2.557, 2.33, 23.715], [9.177, 5.821, 22.24], [3.659, 3.836, 17.697], [8.65, 0.494, 17.732], [1.237, 4.38, 18.4], [9.173, 9.324, 22.244], [6.508, 0.567, 23.344], [0.534, 9.279, 16.462], [5.366, 5.821, 23.763], [3.927, 5.824, 22.235], [5.934, 0.038, 17.283], [-0.211, 4.072, 21.955], [1.364, 2.423, 19.974], [5.721, 7.487, 18.731], [1.264, 4.075, 23.342], [3.922, 9.324, 22.242], [5.362, 9.32, 23.77], [2.51, 0.581, 21.76], [2.591, 2.08, 13.456], [5.71, 4.729, 19.302], [6.449, 8.89, 11.461], [5.165, 5.703, 17.485], [2.896, 9.259, 15.624], [0.597, 5.948, 16.0], [1.37, 8.414, 13.018], [8.961, 9.655, 14.851], [6.32, 1.703, 12.383], [8.816, 6.028, 12.213], [0.535, 7.469, 18.122], [2.709, 2.246, 15.965], [8.084, 6.868, 14.464], [8.662, 5.891, 20.15], [1.095, 9.471, 19.786], [8.459, 2.665, 15.903], [10.288, 9.867, 13.202], [4.898, 2.003, 16.915], [2.124, 4.23, 14.272], [1.993, 7.469, 19.672], [9.066, 6.079, 16.46], [6.404, 3.311, 16.582], [5.364, 9.974, 13.512], [8.47, 8.351, 17.618]]}, "run_times": ["melt and quench of 2 cells with the learned potential PET-MAD, 64 runs (168 atoms): 2,114 to 5,692 s each on 4 vCPUs (AMD EPYC, Intel Xeon).", "r²SCAN relaxation, 128 runs (168 atoms): 595 to 18,327 s each on 16 vCPUs (AMD EPYC, Intel Xeon).", "HSE06 single point, 4 runs (168 atoms): 548 to 1,435 s each on 16 vCPUs (AMD EPYC, Intel Xeon)."]}